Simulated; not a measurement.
{"formula": "Sr2Cu2O5", "space_group": "Ima2", "property": "orbital make-up of the electronic states", "method": {"name": "r²SCAN, with Löwdin's projections of the states", "program": "our DFT code", "known_error": "In our tests on 61 crystals, our DFT code and VASP agreed within 0.05 eV on a centre and 1 point on a share nine times in ten, but another choice of orbitals often changes a share by 10 to 60% of itself, and typically moves a centre by 0.1 eV, or by 0.3 for an early metal's d and 0.7 for a metal's p."}, "notes": ["Our DFT code projects the states on free atoms' orbitals, made orthogonal by Löwdin's method, and our own script averages over energy, so counts and shares are approximate.", "A shell's centre is the mean energy of the middle 80% of its filled states, over all its element's atoms, and its marks are the means around their 10% and 90% points. Its count includes its share of the bonds, so a formally empty shell has one too.", "What a shell has below the lowest energy that is counted, as in the 2s bands of N, O and F, is left out, so its count can be short.", "Energies are from the Fermi level, and states are counted down to −12 eV. A shell may have gaps between its marks, so its centre is a mean and needn't be a level. Weight in a distant band can pull a mark far out, and the centre too.", "Densities of states are of both spins, and are converged to about 5%, except beside narrow peaks and in dips. Those at the Fermi level are averaged over about 0.1 eV, so beside a steep edge they take in its tail.", "The rest of the states lies in shells that aren't named, such as most elements' outer s, or in no orbital, as between the atoms. Most metals' empty p shells aren't projected on, so their neighbours' counts and shares take in part of that weight.", "The empty d shell of Sr is projected on for the shares, and not for the counts.", "The d shell of Sr is wide enough to take in part of the neighbours' states, so its weight at the Fermi level can be too high.", "The remaining notes are on the crystal's structure and ground state.", "Without a U, r²SCAN can turn an insulating oxide or halide with moments into a metal.", "r²SCAN can give a metal moments that are too large, or that the real one lacks, and can choose the wrong order."], "caution": "The crystal's structure or ground state is in some doubt; see the notes after the results.", "structure": {"cell": {"a": 15.99, "b": 5.387, "c": 5.432}, "sites": [["Sr", "8c", 0.1096, 0.0021, 0], ["Cu", "4a", 0, 0, 0.5007], ["Cu", "4b", 0.25, 0.5575, 0.0259], ["O", "4b", 0.25, 0.6317, 0.3523], ["O", "8c", 0.0019, 0.7488, 0.2529], ["O", "8c", 0.1394, 0.0183, 0.4922]], "relaxed_in": "r²SCAN", "starting_structure": "a calculated one from the Alexandria database"}, "values": {"filled_shells": {"Cu 3d": {"electrons_per_atom": 9.0, "centre_eV": -3.17, "lower_mark_eV": -5.1, "upper_mark_eV": -0.8}, "O 2p": {"electrons_per_atom": 5.1, "centre_eV": -2.51, "lower_mark_eV": -5.2, "upper_mark_eV": -0.6}}, "states_at_the_fermi_level_per_eV_per_atom": 0.23, "mean_states_per_eV_per_atom_in_ranges_from_the_fermi_level": {"−1.5 to 0 eV": 1.03, "−0.3 to 0 eV": 0.38, "0 to 0.3 eV": 0.2, "0 to 1.5 eV": 0.26}, "shares_at_the_fermi_level_percent": {"O 2p": 60, "Cu 3d": 35, "Sr 4d": 1, "the rest": 4}, "states_at_the_fermi_level_per_eV_per_atom_of_its_element": {"Sr 4d": 0.009, "Cu 3d": 0.37, "O 2p": 0.25}}, "ground_state": {"method": "r²SCAN", "program": "our DFT code", "energy_above_hull_meV_per_atom": 110, "magnetic_order": "antiferromagnetic"}, "notes_on_the_results": {"notes": ["Within 1.5 eV of the Fermi level the density of states, per eV and atom and averaged over about 0.1 eV, is highest (1.46) at −0.85 eV. It stays above half of that from −2.03 to −0.33 eV, which reaches beyond those 1.5 eV. Within 1.5 eV of the Fermi level it is lowest (0.065) at the upper end of that range.", "The remaining notes are on the crystal's structure and ground state.", "Another structure of this formula, one from the Materials Project in space group Pbam, lies 55 meV per atom below the crystal."]}, "run_times": {"this_property": ["Our DFT code, r²SCAN single point with density of states, 2 runs (36 atoms, 147 k-points, 720-point k-mesh for the density of states, spin-polarised): 6.1 to 9.1 min each on 16 vCPUs.", "Of these, the runs added for the analysis of the shells (methods run: r²SCAN) used 2.4 vCPU-hours.", "Of these, the runs added for the analysis of the Fermi level (methods run: r²SCAN) used 97 vCPU-minutes.", "A calculation may also rest on runs that weren't added for it."]}}